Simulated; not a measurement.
{"formula": "Mn5Se8", "space_group": "F-43m", "property": "magnetic ground state among collinear orders", "method": {"name": "r²SCAN", "program": "dft", "known_error": "On metals of V to Ni other than oxides and halides in our tests, it told rightly whether a magnet has a net moment or is an antiferromagnet in 82 of 96, made strong magnets' net moments 14% too large on average, and gave moments to 13 of 22 that have no magnetic order. Its competing phases and elements may have used any of our builds. Put on one zero, their energies agreed within 0.13 meV per atom in nine of ten, but about one magnetic run in fifty ended in another state."}, "notes": ["The moments are spins alone, and a site's is that within a sphere whose radius is about 0.4 of its atom's shortest bond.", "A label such as Mn1 counts that element's sites, in the structure's order.", "The polarisation is averaged over about 0.1 eV.", "Without a U, r²SCAN can turn an insulating sulfide or selenide with moments into a metal, as r²SCAN did GaV₄S₈ in our tests, though most such metals had no gap in HSE06 either.", "r²SCAN can give a metal moments that are too large, or that the real one lacks, and can choose the wrong order.", "r²SCAN's large moments on Mn made several metals' volumes over 5% too large in our tests."], "caution": "Some of these results are doubtful; see the notes after them.", "structure": {"cell": {"a": 10.512}, "sites": [["Mn", "4a", 0, 0, 0], ["Mn", "16e", 0.3816, 0.3816, 0.3816], ["Se", "16e", 0.1355, 0.1355, 0.1355], ["Se", "16e", 0.6199, 0.6199, 0.6199]], "relaxed_in": "r²SCAN", "starting_structure": "a calculated one from the Alexandria database"}, "values": {"magnetic_order": "ferromagnetic", "kind_of_order_is_decided_in_this_method": true, "net_moment_μB_per_formula_unit": 19.0, "magnetisation_T": 0.76, "site_moments_μB": {"Mn1": 4.12, "Mn2": 3.72, "Se1": -0.11, "Se2": -0.17}, "spin_polarisation_at_fermi_level_percent": 100, "whole_band_gap_of_the_insulating_spin_eV": 1.46, "list_of_orders": [{"order": "parallel spins", "energy_meV_per_magnetic_atom": 0}, {"order": "spins opposed in none of the Mn2–Mn2 pairs at 3.52 Å, none at 3.91 Å and all of the Mn1–Mn2 pairs at 4.38 Å", "energy_meV_per_magnetic_atom": 23}, {"order": "spins opposed in half of the Mn2–Mn2 pairs at 3.52 Å, none at 3.91 Å and 1/4 of the Mn1–Mn2 pairs at 4.38 Å", "energy_meV_per_magnetic_atom": 33}]}, "ground_state": {"method": "r²SCAN", "program": "dft", "energy_above_hull_meV_per_atom": 23}, "notes_on_the_results": {"notes": ["By their coarse meshes of k-points, the list's energies can be several meV off.", "This is the lowest state found from ten collinear starts. The list's distances and energies, per Mn, are from rougher runs with fewer k-points, on the structure relaxed from parallel spins. With the two compared states relaxed and with the full k-points, the best other state lies 17.3 meV per Mn higher. The list leaves out further states, from +55 up.", "The Mn ions lie on a symmetry axis and, by a rough count from the net moment, may have their d level partly filled, and no run started from a Jahn–Teller distortion that alternates from ion to ion. So r²SCAN could have missed a gap that needs such a distortion, or an order of the orbitals or charges.", "It is a half-metal, with its gap in the minority spin."]}}